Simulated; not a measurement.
{"subject": "Diffusion of one Os adatom on Zn(0001)", "series": ["Adatoms on Zn(0001), in which the adatom changes", "Os adatoms on metals' close-packed faces, in which the substrate's metal changes"], "substrate": "The cell has Zn₆₄ and one adatom, in 10.38 × 10.38 Å at 60°, and is 22.8 Å high. It was cut from the hcp crystal (a = 2.594 Å in r²SCAN+rVV10, and r²SCAN+rVV10's c/a of 1.881), with close-packed rows along x, and its lowest 32 atoms are held. The clean slab was relaxed in each semilocal method, also from one random shake, which found nothing lower by over 0.02 eV. No other reconstruction was tried, whatever the real face does.", "method": {"r²SCAN+rVV10": "Plane-wave PAW in the DFT code, with a cutoff of 570 eV (the middle of a smooth one), 3 × 3 k-points centred on Γ, Gaussian smearing of 0.15 eV extrapolated to zero, and a dipole correction. Spin is collinear, with a free moment. Each site and saddle is converged to 0.03 eV/Å on DFT's own forces, and each saddle's DFT curvature along its path is negative or nearly zero, unless a doubt says otherwise. Forces had an SCF tolerance of 1e-6 eV an atom, which is looser than the default. Each energy had the default, and the program's search for lower electronic states.", "PBEsol": "Converged in the same way at its own lattice constant (+0.1%), with a cutoff of 420 eV. Its points began at r²SCAN+rVV10's, and it had no search of its own for other sites or paths.", "RPBE": "Converged in the same way at its own lattice constant (+3.2%), with a cutoff of 420 eV. Its points began at r²SCAN+rVV10's, and it had no search of its own for other sites or paths.", "search": "The learned potential PET-MAD-S v1.6.0 and then PET-OMAD-S v1.0.0, corrected to this case's 15 r²SCAN+rVV10 points, proposed the structures. From 6 unlike places it found 1 site and traced 1 path between sites. Exchange with the surface's atoms isn't covered. Every energy here is DFT's, but which sites a saddle joins, and the stability of each point in other directions, rest on that corrected potential.", "left_out": "The energies have no zero-point or thermal part, and no spin–orbit coupling. The cell is neutral, and the surface has no defects but those named."}, "known_errors": ["Against 87 measured barriers on flat faces, mostly of metals, r²SCAN+rVV10's median error is 26% (0.08 eV), more often too high than too low, which misses our mark of 20%. Between cases that share an adatom or a substrate and differ by over 0.1 eV, it has the right order in 169 of 186 pairs, with a mean error of 47% of the mean difference. The measurements have errors too, and those of different laboratories sometimes differ severalfold. On the 67 that all three have, the median errors are 25% in r²SCAN+rVV10, 26% in PBEsol and 19% in RPBE.", "Against 26 measured adsorption energies of metal atoms, nearly all on metals, r²SCAN+rVV10's median error is 26% (0.53 eV; always guessing the measured median gives 15%), and it binds too strongly in 21. That misses our mark of 10%.", "A harder search from other starts, begun on another potential, was made for 24 random cases of this sort. It changed none of 31 barriers by over 0.03 eV, and 2 more had a value in only one of the searches. Rearranged structures are only met by chance, and it met one over 0.1 eV below the usual search's lowest in 1 of those cases. In one its lowest site was 1.6 eV (20%) higher.", "In 15 random cases on flat metals, two more layers with a finer k-mesh and more vacuum changed barriers by a mean of 0.01 eV (2% of their mean size) and at most 0.03 eV, and adsorption energies by a mean of 0.04 eV (1% or less of their mean size) and at most 0.14 eV. In 1 case the larger cell gave no barrier. In one more the two cells' lowest sites were unlike structures, 2.8 eV apart.", "In 11 random cases on flat metals, a wider cell changed barriers by a mean of 0.01 eV (3% of their mean size) and at most 0.07 eV, and adsorption energies by a mean of 0.04 eV (1% of their mean size) and at most 0.11 eV. In one more the two cells' lowest sites were unlike structures, 1.1 eV apart."], "meanings": "An adsorption energy is from the clean slab and the free atom, and is negative where the atom binds. A barrier for hopping is the highest saddle on the lowest route that was found from the adatom's lowest site to a copy of it, less that site's energy. A structure counts as rearranged, and not as a site, if an atom of the slab has left its place, or if the adatom lies over 2 Å below where it would touch the slab from above (by covalent radii).", "doubts": ["Some of these results are doubtful; see the notes after them."], "energies_eV": {"barrier for hopping, in the easiest direction": {"r²SCAN+rVV10": 1.114, "PBEsol": 1.105, "RPBE": 1.206}, "adsorption energy": {"r²SCAN+rVV10": -4.585, "PBEsol": -5.498, "RPBE": -4.351}}, "agreement_between_methods": ["The barrier for hopping spans 0.101 eV among these 3 methods, or 9% of their mean size.", "The adsorption energy spans 1.147 eV among these 3 methods, or 24% of their mean size.", "They agree on the sign of each energy that more than one of them gives."], "rates_per_second": {"about": "At 25, 100, 250 and 400 °C, for crossing one copy of that saddle from the site that its barrier counts from, by transition-state theory with no tunnelling or recrossing. The prefactors haven't been checked against measurements, and an error of 0.1 eV in a barrier changes a rate 49-fold at 25 °C and 5.6-fold at 400 °C.", "hopping, in the easiest direction": {"prefactor": "6.2e12, 7.8e12, 1.1e13, 1.4e13 (assumed to be kT/h, so these rates may be tenfold off or more)", "r²SCAN+rVV10": "9.2e-7, 7.0e-3, 2.0e2, 6.4e4", "PBEsol": "1.3e-6, 9.3e-3, 2.5e2, 7.5e4", "RPBE": "2.6e-8, 4.0e-4, 2.6e1, 1.3e4", "fastest_over_slowest": "51, 23, 9.4, 5.7"}}, "routes_in_r²SCAN+rVV10": {"barrier for hopping, in the easiest direction": "Routes of this height span the whole plane. On the corrected potential one of them has 1 move, of 2.6 Å, and advances by (2.6, 0.0) Å."}, "sites_and_saddles_in_r²SCAN+rVV10": {"lowest site": {"nearest_neighbours_A": "1 Zn at 2.27, 6 Zn at 2.62", "height_over_the_clean_slab's_outermost_atom_A": 1.33, "most_displaced_atom_of_the_slab": "Zn, by 0.94 Å, with its neighbours 1 Os at 2.27, 3 Zn at 2.39 Å", "adatom's_Bader_charge_e": -0.74, "adatom's_Hirshfeld_moment_muB": 0.0, "change_in_the_work_function_eV": 0.17, "atoms_around_the_adatom_A": "Os 0.00 0.00 0.00; Zn -0.01 0.00 -2.27; Zn 2.54 0.00 -0.64; Zn 1.27 2.20 -0.64; Zn -2.54 0.00 -0.64; Zn -1.27 2.20 -0.64; Zn -1.27 -2.20 -0.64; Zn 1.27 -2.20 -0.64"}, "saddle of the hop": {"energy_over_the_lowest_site_eV": 1.114, "place": "a bridge", "nearest_neighbours_A": "2 Zn at 2.39, 1 Zn at 2.52, 1 Zn at 2.58", "height_over_the_clean_slab's_outermost_atom_A": 1.67, "most_displaced_atom_of_the_slab": "Zn, by 0.50 Å", "adatom's_Bader_charge_e": -0.53, "adatom's_Hirshfeld_moment_muB": 1.75, "cell's_moment_muB": 1.43, "change_in_the_work_function_eV": 0.01, "adatom's_rough_share_of_the_motion_along_the_path": 0.43, "atoms_around_the_adatom_A": "Os 0.00 0.00 0.00; Zn 1.49 0.13 -1.86; Zn -1.49 0.13 -1.86; Zn 0.00 -2.15 -1.31; Zn 0.00 2.29 -1.18; Zn 2.63 -2.17 -1.65; Zn -2.63 -2.17 -1.65; Zn 2.63 2.39 -1.71; Zn -2.63 2.39 -1.71; Zn 0.00 0.85 -4.09"}}, "clean_surface": {"work_function_eV": {"r²SCAN+rVV10": 3.97, "PBEsol": 3.94, "RPBE": 3.68}, "top_layer's_d_band_centre_from_the_Fermi_level_eV": {"r²SCAN+rVV10": {"Zn": -7.55}}}, "free_atom": {"moment_muB": {"r²SCAN+rVV10": 4.0, "PBEsol": 4.0, "RPBE": 4.0}}, "notes_on_the_results": {"doubts": ["At the lowest site one of the slab's atoms has moved by 0.9 Å, so the adatom is partly embedded or the surface has buckled under it."]}, "run_times": ["r²SCAN+rVV10 relaxation of a bulk metal in the DFT code (2 atoms): 10 s on 8 vCPUs (AMD EPYC).", "r²SCAN+rVV10 relaxation of a clean slab (64 atoms): 138 s on 16 vCPUs (AMD EPYC).", "search for sites and paths on the learned potential PET-MAD-S v1.6.0 (65 atoms): 117 s on 8 vCPUs (Intel Xeon).", "r²SCAN+rVV10 single points that steer the search in the DFT code, 6 runs (65 atoms): 13 to 20 s each on one H100.", "search for sites and paths on the learned potential PET-OMAD-S v1.0.0, corrected to the DFT points so far, 3 runs (65 atoms): 55 to 143 s each on 8 vCPUs (AMD EPYC, Intel Xeon).", "r²SCAN+rVV10 points that settle a minimum, and its search for lower states, in the DFT code (65 atoms): 29 s on one H100.", "r²SCAN+rVV10 points that settle a saddle, and its search for lower states, in the DFT code (65 atoms): 43 s on one H100.", "r²SCAN+rVV10 single point of a clean slab, with the search for lower states, in the DFT code (64 atoms): 18 s on one H100.", "r²SCAN+rVV10 states of a free atom in the DFT code (1 atoms): 363 s on 8 vCPUs (AMD EPYC).", "PBEsol relaxation of a bulk metal in the DFT code (2 atoms): 8 s on 8 vCPUs (AMD EPYC).", "PBEsol relaxation of a clean slab, 2 runs (64 atoms): 14 to 156 s each on 16 vCPUs (AMD EPYC).", "PBEsol single point of a clean slab, with the search for lower states, in the DFT code (64 atoms): 84 s on 16 vCPUs (AMD EPYC).", "PBEsol states of a free atom in the DFT code (1 atoms): 23 s on 8 vCPUs (AMD EPYC).", "PBEsol points that settle a minimum, and its search for lower states, in the DFT code (65 atoms): 29 s on one H100.", "PBEsol points that settle a saddle, and its search for lower states, in the DFT code (65 atoms): 54 s on one H100.", "RPBE relaxation of a bulk metal in the DFT code (2 atoms): 8 s on 8 vCPUs (AMD EPYC).", "RPBE relaxation of a clean slab, 2 runs (64 atoms): 20 to 102 s each on 16 vCPUs (AMD EPYC, Intel Xeon).", "RPBE single point of a clean slab, with the search for lower states, in the DFT code (64 atoms): 134 s on 16 vCPUs (Intel Xeon).", "RPBE states of a free atom in the DFT code (1 atoms): 55 s on 8 vCPUs (AMD EPYC).", "RPBE points that settle a minimum, and its search for lower states, in the DFT code (65 atoms): 30 s on one H100.", "RPBE points that settle a saddle, and its search for lower states, in the DFT code (65 atoms): 39 s on one H100."]}